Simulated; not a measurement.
{"material": "amorphous B₀.₈La₀.₂O₁.₅ on GaN", "family": "amorphous insulators on GaN and silicon carbide", "design": {"channel": "GaN", "host": "B", "guest": "La", "share": 0.2, "nitrogen": 0}, "what": "one periodic stack of amorphous B₀.₈La₀.₂O₁.₅ and GaN(0001), with two interfaces", "formula": "Ga120La10B40H18N120O84", "method": "Quenched from the melt with the learned potential PET-MAD, and partly relaxed in r²SCAN with the channel's inner planes held. The barriers use this stack's line-up, HSE06 edges for the channel, and dielectric-dependent PBE0 edges for the vibrating glass. The channel is two mirrored halves, whose backs are capped with hydrogen and face each other across a gap.", "check_against_measurements": {"summary": "Barriers for holes were compared with 18 photoemission values from three groups, mostly of simple oxides on GaN. A change of insulator within one group's values was 0.63 eV off, against 1.03 eV for predicting no change, but among the metal oxides alone it was hardly better than predicting no change. Barriers for electrons failed the same check (1.6 eV off, no better than no change), and oxynitrides, the interface's own dipole and the other properties are unchecked.", "properties": {"barrier for holes": {"bar": "missed, with an error in a change of 0.63 eV, where 0.5 was allowed and predicting no change gives 1.03", "least_change_taken_as_resolved": "0.65 eV"}}, "failed": {"barrier for electrons": "an error in a change of 1.63 eV, against a bar of 0.50 and 1.60 for predicting no change"}}, "known_limit": "Against 12 measured cases on GaN and SiC, ten of this method's conduction edges were within about 0.8 eV, as often high as low. MgO's was about 3 eV too low, and that of an oxide of Al and Ti 1.5 eV too high. So a change in the barrier for electrons between insulators was no better than predicting none.", "caveats": ["By our own rule, a cell is partly crystallised if its cations' strongest Bragg peak is over half a perfect crystal's. Glassy ones have 0.15 to 0.4 of it, and some lie between.", "The hybrid's gaps of these glasses can miss those of real films by about 2 eV either way. Silica's is 9.9 eV against a measured 8.9 (Afanas'ev and Stesmans, 2000), and MgO's barriers on GaN are 2.3 eV for holes and 0.1 for electrons, against a measured 1.2 and 2.8 (Supardan and colleagues, 2019)."], "quench_ps": 13.8, "partly_crystallised": false, "strongest_bragg_peak_of_the_cations": 0.189, "barriers_ev": {"electrons": 3.089, "holes": 1.842}, "r2scan_gap_at_one_k_point_ev": 2.031, "largest_force_left_ev_angstrom": 0.104, "structure_from_learned_potential": {"lattice_angstrom": [[9.567, 5.524, 0.0], [-9.567, 5.524, 0.0], [0.0, 0.0, 46.791]], "sites_fractional": [["Ga", 0.9986, 0.4993, 0.5964], ["Ga", 0.1588, 0.8335, 0.6003], ["Ga", 0.0006, 0.9967, 0.5995], ["Ga", 0.1663, 0.3297, 0.5966], ["Ga", 0.3349, 0.6686, 0.6003], ["Ga", 0.339, 0.1683, 0.6018], ["Ga", 0.5017, 0.5016, 0.5992], ["Ga", 0.667, 0.8302, 0.5993], ["Ga", 0.495, 0.0068, 0.6008], ["Ga", 0.6649, 0.3345, 0.6009], ["Ga", 0.8258, 0.6662, 0.5974], ["Ga", 0.8331, 0.1648, 0.5981], ["N", 0.1673, 0.668, 0.5873], ["N", 0.325, 0.9966, 0.5855], ["N", 0.1667, 0.1636, 0.5857], ["N", 0.3328, 0.5007, 0.5863], ["N", 0.5004, 0.839, 0.5877], ["N", 0.5008, 0.3342, 0.5862], ["N", 0.6622, 0.6648, 0.5834], ["N", 0.8335, 0.999, 0.5863], ["N", 0.6677, 0.1688, 0.5868], ["N", 0.8332, 0.5008, 0.5856], ["N", 0.9932, 0.8286, 0.5848], ["N", 0.9991, 0.3331, 0.5841], ["Ga", 0.1675, 0.6679, 0.5444], ["Ga", 0.332, 0.9999, 0.5443], ["Ga", 0.167, 0.1654, 0.5442], ["Ga", 0.334, 0.5005, 0.5442], ["Ga", 0.5005, 0.8348, 0.5449], ["Ga", 0.4998, 0.3331, 0.5446], ["Ga", 0.666, 0.6663, 0.543], ["Ga", 0.8337, 0.9995, 0.5443], ["Ga", 0.6666, 0.1671, 0.5445], ["Ga", 0.8325, 0.4999, 0.5438], ["Ga", 0.9993, 0.8328, 0.5437], ["Ga", 0.9997, 0.3329, 0.543], ["N", 0.0, 0.5, 0.5304], ["N", 0.1667, 0.8333, 0.5304], ["N", 0.0, 0.0, 0.5304], ["N", 0.1667, 0.3333, 0.5304], ["N", 0.3333, 0.6667, 0.5304], ["N", 0.3333, 0.1667, 0.5304], ["N", 0.5, 0.5, 0.5304], ["N", 0.6667, 0.8333, 0.5304], ["N", 0.5, 0.0, 0.5304], ["N", 0.6667, 0.3333, 0.5304], ["N", 0.8333, 0.6667, 0.5304], ["N", 0.8333, 0.1667, 0.5304], ["Ga", 0.0, 0.5, 0.4886], ["Ga", 0.1667, 0.8333, 0.4886], ["Ga", 0.0, 0.0, 0.4886], ["Ga", 0.1667, 0.3333, 0.4886], ["Ga", 0.3333, 0.6667, 0.4886], ["Ga", 0.3333, 0.1667, 0.4886], ["Ga", 0.5, 0.5, 0.4886], ["Ga", 0.6667, 0.8333, 0.4886], ["Ga", 0.5, 0.0, 0.4886], ["Ga", 0.6667, 0.3333, 0.4886], ["Ga", 0.8333, 0.6667, 0.4886], ["Ga", 0.8333, 0.1667, 0.4886], ["N", 0.1667, 0.6667, 0.4749], ["N", 0.3333, 1.0, 0.4749], ["N", 0.1667, 0.1667, 0.4749], ["N", 0.3333, 0.5, 0.4749], ["N", 0.5, 0.8333, 0.4749], ["N", 0.5, 0.3333, 0.4749], ["N", 0.6667, 0.6667, 0.4749], ["N", 0.8333, 1.0, 0.4749], ["N", 0.6667, 0.1667, 0.4749], ["N", 0.8333, 0.5, 0.4749], ["N", 0.0, 0.8333, 0.4749], ["N", 1.0, 0.3333, 0.4749], ["Ga", 0.1667, 0.6667, 0.4331], ["Ga", 0.3333, 1.0, 0.4331], ["Ga", 0.1667, 0.1667, 0.4331], ["Ga", 0.3333, 0.5, 0.4331], ["Ga", 0.5, 0.8333, 0.4331], ["Ga", 0.5, 0.3333, 0.4331], ["Ga", 0.6667, 0.6667, 0.4331], ["Ga", 0.8333, 1.0, 0.4331], ["Ga", 0.6667, 0.1667, 0.4331], ["Ga", 0.8333, 0.5, 0.4331], ["Ga", 0.0, 0.8333, 0.4331], ["Ga", 1.0, 0.3333, 0.4331], ["N", 0.0, 0.5, 0.4194], ["N", 0.1667, 0.8333, 0.4194], ["N", 0.0, 0.0, 0.4194], ["N", 0.1667, 0.3333, 0.4194], ["N", 0.3333, 0.6667, 0.4194], ["N", 0.3333, 0.1667, 0.4194], ["N", 0.5, 0.5, 0.4194], ["N", 0.6667, 0.8333, 0.4194], ["N", 0.5, 0.0, 0.4194], ["N", 0.6667, 0.3333, 0.4194], ["N", 0.8333, 0.6667, 0.4194], ["N", 0.8333, 0.1667, 0.4194], ["Ga", 0.0, 0.5, 0.3776], ["Ga", 0.1667, 0.8333, 0.3776], ["Ga", 0.0, 0.0, 0.3776], ["Ga", 0.1667, 0.3333, 0.3776], ["Ga", 0.3333, 0.6667, 0.3776], ["Ga", 0.3333, 0.1667, 0.3776], ["Ga", 0.5, 0.5, 0.3776], ["Ga", 0.6667, 0.8333, 0.3776], ["Ga", 0.5, 0.0, 0.3776], ["Ga", 0.6667, 0.3333, 0.3776], ["Ga", 0.8333, 0.6667, 0.3776], ["Ga", 0.8333, 0.1667, 0.3776], ["N", 0.1667, 0.6667, 0.3639], ["N", 0.3333, 1.0, 0.3639], ["N", 0.1667, 0.1667, 0.3639], ["N", 0.3333, 0.5, 0.3639], ["N", 0.5, 0.8333, 0.3639], ["N", 0.5, 0.3333, 0.3639], ["N", 0.6667, 0.6667, 0.3639], ["N", 0.8333, 1.0, 0.3639], ["N", 0.6667, 0.1667, 0.3639], ["N", 0.8333, 0.5, 0.3639], ["N", 0.0, 0.8333, 0.3639], ["N", 1.0, 0.3333, 0.3639], ["H", 0.3333, 1.0, 0.3421], ["H", 0.1667, 0.1667, 0.3421], ["H", 0.3333, 0.5, 0.3421], ["H", 0.5, 0.8333, 0.3421], ["H", 0.6667, 0.6667, 0.3421], ["H", 0.6667, 0.1667, 0.3421], ["H", 0.8333, 0.5, 0.3421], ["H", 0.0, 0.8333, 0.3421], ["H", 1.0, 0.3333, 0.3421], ["Ga", 0.0013, 0.5047, 0.999], ["Ga", 0.1738, 0.8365, 0.0005], ["Ga", 0.9785, 0.9843, 0.0016], ["Ga", 0.1627, 0.3324, 0.0026], ["Ga", 0.3383, 0.6634, 0.9965], ["Ga", 0.3256, 0.1588, 0.9998], ["Ga", 0.5043, 0.5003, 0.9996], ["Ga", 0.6854, 0.8384, 0.0023], ["Ga", 0.5055, 0.0012, 0.9983], ["Ga", 0.6603, 0.3239, 0.9986], ["Ga", 0.8357, 0.6635, 0.9993], ["Ga", 0.8403, 0.1713, 0.0007], ["N", 0.1726, 0.6684, 0.0123], ["N", 0.3391, 0.0005, 0.0141], ["N", 0.1557, 0.1578, 0.013], ["N", 0.3349, 0.4978, 0.0131], ["N", 0.5071, 0.8319, 0.0108], ["N", 0.4939, 0.3276, 0.0125], ["N", 0.67, 0.6633, 0.0145], ["N", 0.8333, 0.009, 0.0176], ["N", 0.6704, 0.1648, 0.0134], ["N", 0.8286, 0.4931, 0.0129], ["N", 0.0028, 0.8294, 0.0134], ["N", 0.0008, 0.3411, 0.0145], ["Ga", 0.1677, 0.6665, 0.0546], ["Ga", 0.3346, 0.0003, 0.0555], ["Ga", 0.1652, 0.1651, 0.0552], ["Ga", 0.3343, 0.5007, 0.0551], ["Ga", 0.5006, 0.8333, 0.0542], ["Ga", 0.4995, 0.3326, 0.0548], ["Ga", 0.6672, 0.6657, 0.0558], ["Ga", 0.8335, 0.0016, 0.0575], ["Ga", 0.6673, 0.1663, 0.0551], ["Ga", 0.8325, 0.4985, 0.0548], ["Ga", 0.0003, 0.8324, 0.0555], ["Ga", 0.9993, 0.3344, 0.0558], ["N", 0.0, 0.5, 0.0692], ["N", 0.1667, 0.8333, 0.0692], ["N", 0.0, 0.0, 0.0692], ["N", 0.1667, 0.3333, 0.0692], ["N", 0.3333, 0.6667, 0.0692], ["N", 0.3333, 0.1667, 0.0692], ["N", 0.5, 0.5, 0.0692], ["N", 0.6667, 0.8333, 0.0692], ["N", 0.5, 0.0, 0.0692], ["N", 0.6667, 0.3333, 0.0692], ["N", 0.8333, 0.6667, 0.0692], ["N", 0.8333, 0.1667, 0.0692], ["Ga", 0.0, 0.5, 0.111], ["Ga", 0.1667, 0.8333, 0.111], ["Ga", 0.0, 0.0, 0.111], ["Ga", 0.1667, 0.3333, 0.111], ["Ga", 0.3333, 0.6667, 0.111], ["Ga", 0.3333, 0.1667, 0.111], ["Ga", 0.5, 0.5, 0.111], ["Ga", 0.6667, 0.8333, 0.111], ["Ga", 0.5, 0.0, 0.111], ["Ga", 0.6667, 0.3333, 0.111], ["Ga", 0.8333, 0.6667, 0.111], ["Ga", 0.8333, 0.1667, 0.111], ["N", 0.1667, 0.6667, 0.1247], ["N", 0.3333, 1.0, 0.1247], ["N", 0.1667, 0.1667, 0.1247], ["N", 0.3333, 0.5, 0.1247], ["N", 0.5, 0.8333, 0.1247], ["N", 0.5, 0.3333, 0.1247], ["N", 0.6667, 0.6667, 0.1247], ["N", 0.8333, 1.0, 0.1247], ["N", 0.6667, 0.1667, 0.1247], ["N", 0.8333, 0.5, 0.1247], ["N", 0.0, 0.8333, 0.1247], ["N", 1.0, 0.3333, 0.1247], ["Ga", 0.1667, 0.6667, 0.1665], ["Ga", 0.3333, 1.0, 0.1665], ["Ga", 0.1667, 0.1667, 0.1665], ["Ga", 0.3333, 0.5, 0.1665], ["Ga", 0.5, 0.8333, 0.1665], ["Ga", 0.5, 0.3333, 0.1665], ["Ga", 0.6667, 0.6667, 0.1665], ["Ga", 0.8333, 1.0, 0.1665], ["Ga", 0.6667, 0.1667, 0.1665], ["Ga", 0.8333, 0.5, 0.1665], ["Ga", 0.0, 0.8333, 0.1665], ["Ga", 1.0, 0.3333, 0.1665], ["N", 0.0, 0.5, 0.1802], ["N", 0.1667, 0.8333, 0.1802], ["N", 0.0, 0.0, 0.1802], ["N", 0.1667, 0.3333, 0.1802], ["N", 0.3333, 0.6667, 0.1802], ["N", 0.3333, 0.1667, 0.1802], ["N", 0.5, 0.5, 0.1802], ["N", 0.6667, 0.8333, 0.1802], ["N", 0.5, 0.0, 0.1802], ["N", 0.6667, 0.3333, 0.1802], ["N", 0.8333, 0.6667, 0.1802], ["N", 0.8333, 0.1667, 0.1802], ["Ga", 0.0, 0.5, 0.222], ["Ga", 0.1667, 0.8333, 0.222], ["Ga", 0.0, 0.0, 0.222], ["Ga", 0.1667, 0.3333, 0.222], ["Ga", 0.3333, 0.6667, 0.222], ["Ga", 0.3333, 0.1667, 0.222], ["Ga", 0.5, 0.5, 0.222], ["Ga", 0.6667, 0.8333, 0.222], ["Ga", 0.5, 0.0, 0.222], ["Ga", 0.6667, 0.3333, 0.222], ["Ga", 0.8333, 0.6667, 0.222], ["Ga", 0.8333, 0.1667, 0.222], ["N", 0.1667, 0.6667, 0.2357], ["N", 0.3333, 1.0, 0.2357], ["N", 0.1667, 0.1667, 0.2357], ["N", 0.3333, 0.5, 0.2357], ["N", 0.5, 0.8333, 0.2357], ["N", 0.5, 0.3333, 0.2357], ["N", 0.6667, 0.6667, 0.2357], ["N", 0.8333, 1.0, 0.2357], ["N", 0.6667, 0.1667, 0.2357], ["N", 0.8333, 0.5, 0.2357], ["N", 0.0, 0.8333, 0.2357], ["N", 1.0, 0.3333, 0.2357], ["H", 0.3333, 1.0, 0.2575], ["H", 0.1667, 0.1667, 0.2575], ["H", 0.3333, 0.5, 0.2575], ["H", 0.5, 0.8333, 0.2575], ["H", 0.6667, 0.6667, 0.2575], ["H", 0.6667, 0.1667, 0.2575], ["H", 0.8333, 0.5, 0.2575], ["H", 0.0, 0.8333, 0.2575], ["H", 1.0, 0.3333, 0.2575], ["O", 0.5287, 0.5298, 0.9608], ["B", 0.4695, 0.1096, 0.6602], ["O", 0.3201, 0.9486, 0.896], ["O", 0.3644, 0.12, 0.6739], ["O", 0.5991, 0.704, 0.7241], ["O", 0.8375, 0.6195, 0.9596], ["B", 0.3158, 0.8999, 0.7892], ["B", 0.0074, 0.0176, 0.9229], ["B", 0.981, 0.5079, 0.6649], ["O", 0.4702, 0.4919, 0.822], ["B", 0.4466, 0.2976, 0.7368], ["B", 0.8656, 0.2127, 0.7925], ["La", 0.2685, 0.1994, 0.8516], ["O", 0.7752, 0.6325, 0.6374], ["O", 0.2042, 0.5043, 0.9038], ["B", 0.4424, 0.8087, 0.8219], ["B", 0.5491, 0.153, 0.9473], ["B", 0.19, 0.9902, 0.951], ["O", 0.6859, 0.7068, 0.8229], ["B", 0.4894, 0.1525, 0.7712], ["B", 0.2057, 0.2187, 0.7127], ["B", 0.6543, 0.6659, 0.6472], ["B", 0.0973, 0.5782, 0.7126], ["O", 0.6268, 0.2459, 0.7771], ["O", 0.6898, 0.7984, 0.6364], ["La", 0.3141, 0.4522, 0.6696], ["B", 0.0187, 0.2136, 0.9523], ["O", 0.5214, 0.5448, 0.638], ["O", 0.1226, 0.308, 0.8727], ["O", 0.466, 0.7003, 0.8191], ["O", 0.1884, 0.8703, 0.9606], ["O", 0.5098, 0.1584, 0.9192], ["O", 0.0494, 0.4713, 0.8654], ["O", 0.7512, 0.1128, 0.8046], ["La", 0.3398, 0.4268, 0.9315], ["O", 0.7694, 0.6473, 0.7445], ["O", 0.1889, 0.8532, 0.7794], ["B", 0.7594, 0.634, 0.8175], ["O", 0.9795, 0.9355, 0.7804], ["B", 0.5195, 0.2985, 0.8898], ["O", 0.4193, 0.775, 0.887], ["O", 0.1474, 0.7499, 0.8715], ["O", 0.6336, 0.8446, 0.8751], ["O", 0.7928, 0.4528, 0.7521], ["B", 0.5408, 0.6356, 0.8217], ["B", 0.2933, 0.1796, 0.6626], ["O", 0.8613, 0.3008, 0.7704], ["La", 0.719, 0.7231, 0.9352], ["B", 0.5434, 0.4198, 0.8174], ["O", 0.6966, 0.3857, 0.6389], ["La", 0.9259, 0.0188, 0.6842], ["O", 0.8433, 0.8626, 0.7233], ["B", 0.0836, 0.0318, 0.7927], ["O", 0.8853, 0.2288, 0.8595], ["O", 0.8887, 0.9344, 0.9087], ["La", 0.2339, 0.7199, 0.9248], ["O", 0.113, 0.0934, 0.7241], ["O", 0.5681, 0.422, 0.7405], ["O", 0.6633, 0.3894, 0.8873], ["O", 0.4724, 0.1084, 0.6309], ["O", 0.7056, 0.9934, 0.6856], ["B", 0.2079, 0.8889, 0.8763], ["B", 0.5811, 0.7027, 0.6954], ["O", 0.0321, 0.8786, 0.6809], ["O", 0.1434, 0.5199, 0.7326], ["O", 0.4347, 0.0331, 0.7875], ["O", 0.136, 0.3295, 0.9631], ["O", 0.0183, 0.9749, 0.638], ["B", 0.1299, 0.433, 0.8818], ["O", 0.8291, 0.8679, 0.9736], ["O", 0.2711, 0.1213, 0.9613], ["O", 0.0517, 0.1564, 0.9289], ["B", 0.7791, 0.5152, 0.6485], ["La", 0.6337, 0.1775, 0.8343], ["O", 0.4151, 0.174, 0.7506], ["La", 0.8835, 0.8509, 0.8625], ["O", 0.1935, 0.1238, 0.805], ["B", 0.5212, 0.7369, 0.8901], ["O", 0.4628, 0.7036, 0.6841], ["B", 0.603, 0.0008, 0.6733], ["O", 0.9986, 0.5325, 0.9591], ["B", 0.1037, 0.3798, 0.7885], ["B", 0.9973, 0.3216, 0.6386], ["O", 0.0735, 0.5133, 0.6844], ["B", 0.9262, 0.3676, 0.8533], ["B", 0.1546, 0.4036, 0.7367], ["O", 0.1313, 0.3476, 0.6362], ["O", 0.6588, 0.6686, 0.6783], ["B", 0.7672, 0.512, 0.8995], ["O", 0.1633, 0.363, 0.7635], ["O", 0.5091, 0.8967, 0.6531], ["O", 0.0005, 0.2523, 0.8002], ["O", 0.3197, 0.2426, 0.6365], ["O", 0.7865, 0.6395, 0.8926], ["O", 0.1265, 0.8283, 0.6387], ["O", 0.1544, 0.9643, 0.8636], ["B", 0.464, 0.0684, 0.8944], ["O", 0.6815, 0.4983, 0.8083], ["O", 0.5667, 0.1022, 0.677], ["B", 0.9936, 0.2, 0.8614], ["O", 0.855, 0.4025, 0.8357], ["O", 0.8582, 0.5013, 0.9187], ["O", 0.9938, 0.0869, 0.8527], ["O", 0.8893, 0.1565, 0.9631], ["O", 0.8943, 0.6987, 0.824], ["O", 0.1614, 0.3318, 0.7129], ["B", 0.7364, 0.7403, 0.7309], ["B", 0.06, 0.8877, 0.6528], ["O", 0.343, 0.6615, 0.6405], ["O", 0.3385, 0.8038, 0.8049], ["La", 0.0581, 0.8635, 0.7362], ["O", 0.9834, 0.445, 0.6382], ["O", 0.5155, 0.634, 0.9054], ["O", 0.5013, 0.9115, 0.8416], ["O", 0.8846, 0.1938, 0.6375], ["O", 0.8851, 0.5475, 0.668], ["O", 0.3335, 0.6506, 0.9574], ["O", 0.137, 0.5003, 0.8012], ["O", 0.3553, 0.3013, 0.7184], ["O", 0.4831, 0.2845, 0.8223], ["O", 0.2025, 0.2024, 0.6791], ["La", 0.0806, 0.6448, 0.8234], ["B", 0.7056, 0.504, 0.746], ["O", 0.6267, 0.2797, 0.9605], ["B", 0.4436, 0.7587, 0.6582], ["O", 0.5676, 0.0318, 0.8844], ["B", 0.5324, 0.9024, 0.8721], ["B", 0.8948, 0.5474, 0.9465], ["O", 0.4662, 0.1713, 0.8726], ["O", 0.0815, 0.6857, 0.717], ["B", 0.7593, 0.3317, 0.7661], ["O", 0.5048, 0.0235, 0.9591], ["O", 0.4213, 0.3358, 0.8946], ["O", 0.0912, 0.9616, 0.9297]]}, "structure_after_r2scan": {"lattice_angstrom": [[9.567, 5.524, 0.0], [-9.567, 5.524, 0.0], [0.0, 0.0, 46.791]], "sites_fractional": [["Ga", 0.9993, 0.5001, 0.5965], ["Ga", 0.1604, 0.8347, 0.6005], ["Ga", 0.0015, 0.9968, 0.6], ["Ga", 0.1671, 0.3302, 0.597], ["Ga", 0.3361, 0.67, 0.6007], ["Ga", 0.3396, 0.1692, 0.6017], ["Ga", 0.5025, 0.5017, 0.5995], ["Ga", 0.6676, 0.8304, 0.5995], ["Ga", 0.4971, 0.0086, 0.601], ["Ga", 0.6655, 0.3343, 0.6015], ["Ga", 0.8268, 0.6664, 0.5974], ["Ga", 0.8338, 0.1653, 0.5985], ["N", 0.1683, 0.6689, 0.5874], ["N", 0.3268, 0.998, 0.5858], ["N", 0.1669, 0.1642, 0.5858], ["N", 0.3336, 0.5016, 0.5866], ["N", 0.5014, 0.8401, 0.5879], ["N", 0.5023, 0.335, 0.5863], ["N", 0.663, 0.6652, 0.5835], ["N", 0.8345, 0.9995, 0.5866], ["N", 0.6696, 0.17, 0.5867], ["N", 0.8337, 0.501, 0.5857], ["N", 0.9943, 0.8295, 0.5849], ["N", 0.0002, 0.3339, 0.5843], ["Ga", 0.1677, 0.6681, 0.5445], ["Ga", 0.3322, 0.0001, 0.5445], ["Ga", 0.1669, 0.1655, 0.5443], ["Ga", 0.3341, 0.5006, 0.5443], ["Ga", 0.5005, 0.835, 0.545], ["Ga", 0.5002, 0.3333, 0.5446], ["Ga", 0.6661, 0.6663, 0.5431], ["Ga", 0.8339, 0.9996, 0.5445], ["Ga", 0.6669, 0.1674, 0.5446], ["Ga", 0.8325, 0.4999, 0.5439], ["Ga", 0.9994, 0.833, 0.5438], ["Ga", 0.9998, 0.333, 0.5431], ["N", 0.0, 0.5, 0.5304], ["N", 0.1667, 0.8333, 0.5304], ["N", 0.0, 0.0, 0.5304], ["N", 0.1667, 0.3333, 0.5304], ["N", 0.3333, 0.6667, 0.5304], ["N", 0.3333, 0.1667, 0.5304], ["N", 0.5, 0.5, 0.5304], ["N", 0.6667, 0.8333, 0.5304], ["N", 0.5, 0.0, 0.5304], ["N", 0.6667, 0.3333, 0.5304], ["N", 0.8333, 0.6667, 0.5304], ["N", 0.8333, 0.1667, 0.5304], ["Ga", 0.0, 0.5, 0.4886], ["Ga", 0.1667, 0.8333, 0.4886], ["Ga", 0.0, 0.0, 0.4886], ["Ga", 0.1667, 0.3333, 0.4886], ["Ga", 0.3333, 0.6667, 0.4886], ["Ga", 0.3333, 0.1667, 0.4886], ["Ga", 0.5, 0.5, 0.4886], ["Ga", 0.6667, 0.8333, 0.4886], ["Ga", 0.5, 0.0, 0.4886], ["Ga", 0.6667, 0.3333, 0.4886], ["Ga", 0.8333, 0.6667, 0.4886], ["Ga", 0.8333, 0.1667, 0.4886], ["N", 0.1667, 0.6667, 0.4749], ["N", 0.3333, 1.0, 0.4749], ["N", 0.1667, 0.1667, 0.4749], ["N", 0.3333, 0.5, 0.4749], ["N", 0.5, 0.8333, 0.4749], ["N", 0.5, 0.3333, 0.4749], ["N", 0.6667, 0.6667, 0.4749], ["N", 0.8333, 1.0, 0.4749], ["N", 0.6667, 0.1667, 0.4749], ["N", 0.8333, 0.5, 0.4749], ["N", 0.0, 0.8333, 0.4749], ["N", 1.0, 0.3333, 0.4749], ["Ga", 0.1667, 0.6667, 0.4331], ["Ga", 0.3333, 1.0, 0.4331], ["Ga", 0.1667, 0.1667, 0.4331], ["Ga", 0.3333, 0.5, 0.4331], ["Ga", 0.5, 0.8333, 0.4331], ["Ga", 0.5, 0.3333, 0.4331], ["Ga", 0.6667, 0.6667, 0.4331], ["Ga", 0.8333, 1.0, 0.4331], ["Ga", 0.6667, 0.1667, 0.4331], ["Ga", 0.8333, 0.5, 0.4331], ["Ga", 0.0, 0.8333, 0.4331], ["Ga", 1.0, 0.3333, 0.4331], ["N", 0.0, 0.5, 0.4194], ["N", 0.1667, 0.8333, 0.4194], ["N", 0.0, 0.0, 0.4194], ["N", 0.1667, 0.3333, 0.4194], ["N", 0.3333, 0.6667, 0.4194], ["N", 0.3333, 0.1667, 0.4194], ["N", 0.5, 0.5, 0.4194], ["N", 0.6667, 0.8333, 0.4194], ["N", 0.5, 0.0, 0.4194], ["N", 0.6667, 0.3333, 0.4194], ["N", 0.8333, 0.6667, 0.4194], ["N", 0.8333, 0.1667, 0.4194], ["Ga", 0.0, 0.5, 0.3776], ["Ga", 0.1667, 0.8333, 0.3776], ["Ga", 0.0, 0.0, 0.3776], ["Ga", 0.1667, 0.3333, 0.3776], ["Ga", 0.3333, 0.6667, 0.3776], ["Ga", 0.3333, 0.1667, 0.3776], ["Ga", 0.5, 0.5, 0.3776], ["Ga", 0.6667, 0.8333, 0.3776], ["Ga", 0.5, 0.0, 0.3776], ["Ga", 0.6667, 0.3333, 0.3776], ["Ga", 0.8333, 0.6667, 0.3776], ["Ga", 0.8333, 0.1667, 0.3776], ["N", 0.1667, 0.6667, 0.3639], ["N", 0.3333, 1.0, 0.3639], ["N", 0.1667, 0.1667, 0.3639], ["N", 0.3333, 0.5, 0.3639], ["N", 0.5, 0.8333, 0.3639], ["N", 0.5, 0.3333, 0.3639], ["N", 0.6667, 0.6667, 0.3639], ["N", 0.8333, 1.0, 0.3639], ["N", 0.6667, 0.1667, 0.3639], ["N", 0.8333, 0.5, 0.3639], ["N", 0.0, 0.8333, 0.3639], ["N", 1.0, 0.3333, 0.3639], ["H", 0.3333, 1.0, 0.3421], ["H", 0.1667, 0.1667, 0.3421], ["H", 0.3333, 0.5, 0.3421], ["H", 0.5, 0.8333, 0.3421], ["H", 0.6667, 0.6667, 0.3421], ["H", 0.6667, 0.1667, 0.3421], ["H", 0.8333, 0.5, 0.3421], ["H", 0.0, 0.8333, 0.3421], ["H", 1.0, 0.3333, 0.3421], ["Ga", 0.0012, 0.5057, 0.9991], ["Ga", 0.1741, 0.8381, 0.0003], ["Ga", 0.9782, 0.985, 0.0014], ["Ga", 0.1637, 0.3338, 0.0025], ["Ga", 0.3371, 0.6652, 0.9964], ["Ga", 0.3262, 0.1602, 1.0], ["Ga", 0.5049, 0.5027, 0.9995], ["Ga", 0.6847, 0.8389, 0.0023], ["Ga", 0.5067, 0.0027, 0.9987], ["Ga", 0.6607, 0.3248, 0.9988], ["Ga", 0.8351, 0.6635, 0.9996], ["Ga", 0.8415, 0.1721, 0.0007], ["N", 0.1719, 0.6698, 0.0124], ["N", 0.3397, 0.0018, 0.0142], ["N", 0.156, 0.1587, 0.013], ["N", 0.3353, 0.4998, 0.0131], ["N", 0.507, 0.8327, 0.011], ["N", 0.4946, 0.3295, 0.0126], ["N", 0.6707, 0.6646, 0.0147], ["N", 0.8334, 0.0093, 0.0176], ["N", 0.6721, 0.1664, 0.0137], ["N", 0.8288, 0.4938, 0.0132], ["N", 0.0026, 0.8302, 0.0134], ["N", 0.0018, 0.3424, 0.0144], ["Ga", 0.1676, 0.6668, 0.0546], ["Ga", 0.3346, 0.0004, 0.0554], ["Ga", 0.165, 0.1651, 0.0551], ["Ga", 0.3343, 0.501, 0.0549], ["Ga", 0.5006, 0.8333, 0.0542], ["Ga", 0.4994, 0.333, 0.0547], ["Ga", 0.6672, 0.6658, 0.0558], ["Ga", 0.8334, 0.0016, 0.0575], ["Ga", 0.6676, 0.1666, 0.0551], ["Ga", 0.8324, 0.4985, 0.0549], ["Ga", 0.0003, 0.8325, 0.0554], ["Ga", 0.9994, 0.3346, 0.0557], ["N", 0.0, 0.5, 0.0692], ["N", 0.1667, 0.8333, 0.0692], ["N", 0.0, 0.0, 0.0692], ["N", 0.1667, 0.3333, 0.0692], ["N", 0.3333, 0.6667, 0.0692], ["N", 0.3333, 0.1667, 0.0692], ["N", 0.5, 0.5, 0.0692], ["N", 0.6667, 0.8333, 0.0692], ["N", 0.5, 0.0, 0.0692], ["N", 0.6667, 0.3333, 0.0692], ["N", 0.8333, 0.6667, 0.0692], ["N", 0.8333, 0.1667, 0.0692], ["Ga", 0.0, 0.5, 0.111], ["Ga", 0.1667, 0.8333, 0.111], ["Ga", 0.0, 0.0, 0.111], ["Ga", 0.1667, 0.3333, 0.111], ["Ga", 0.3333, 0.6667, 0.111], ["Ga", 0.3333, 0.1667, 0.111], ["Ga", 0.5, 0.5, 0.111], ["Ga", 0.6667, 0.8333, 0.111], ["Ga", 0.5, 0.0, 0.111], ["Ga", 0.6667, 0.3333, 0.111], ["Ga", 0.8333, 0.6667, 0.111], ["Ga", 0.8333, 0.1667, 0.111], ["N", 0.1667, 0.6667, 0.1247], ["N", 0.3333, 1.0, 0.1247], ["N", 0.1667, 0.1667, 0.1247], ["N", 0.3333, 0.5, 0.1247], ["N", 0.5, 0.8333, 0.1247], ["N", 0.5, 0.3333, 0.1247], ["N", 0.6667, 0.6667, 0.1247], ["N", 0.8333, 1.0, 0.1247], ["N", 0.6667, 0.1667, 0.1247], ["N", 0.8333, 0.5, 0.1247], ["N", 0.0, 0.8333, 0.1247], ["N", 1.0, 0.3333, 0.1247], ["Ga", 0.1667, 0.6667, 0.1665], ["Ga", 0.3333, 1.0, 0.1665], ["Ga", 0.1667, 0.1667, 0.1665], ["Ga", 0.3333, 0.5, 0.1665], ["Ga", 0.5, 0.8333, 0.1665], ["Ga", 0.5, 0.3333, 0.1665], ["Ga", 0.6667, 0.6667, 0.1665], ["Ga", 0.8333, 1.0, 0.1665], ["Ga", 0.6667, 0.1667, 0.1665], ["Ga", 0.8333, 0.5, 0.1665], ["Ga", 0.0, 0.8333, 0.1665], ["Ga", 1.0, 0.3333, 0.1665], ["N", 0.0, 0.5, 0.1802], ["N", 0.1667, 0.8333, 0.1802], ["N", 0.0, 0.0, 0.1802], ["N", 0.1667, 0.3333, 0.1802], ["N", 0.3333, 0.6667, 0.1802], ["N", 0.3333, 0.1667, 0.1802], ["N", 0.5, 0.5, 0.1802], ["N", 0.6667, 0.8333, 0.1802], ["N", 0.5, 0.0, 0.1802], ["N", 0.6667, 0.3333, 0.1802], ["N", 0.8333, 0.6667, 0.1802], ["N", 0.8333, 0.1667, 0.1802], ["Ga", 0.0, 0.5, 0.222], ["Ga", 0.1667, 0.8333, 0.222], ["Ga", 0.0, 0.0, 0.222], ["Ga", 0.1667, 0.3333, 0.222], ["Ga", 0.3333, 0.6667, 0.222], ["Ga", 0.3333, 0.1667, 0.222], ["Ga", 0.5, 0.5, 0.222], ["Ga", 0.6667, 0.8333, 0.222], ["Ga", 0.5, 0.0, 0.222], ["Ga", 0.6667, 0.3333, 0.222], ["Ga", 0.8333, 0.6667, 0.222], ["Ga", 0.8333, 0.1667, 0.222], ["N", 0.1667, 0.6667, 0.2357], ["N", 0.3333, 1.0, 0.2357], ["N", 0.1667, 0.1667, 0.2357], ["N", 0.3333, 0.5, 0.2357], ["N", 0.5, 0.8333, 0.2357], ["N", 0.5, 0.3333, 0.2357], ["N", 0.6667, 0.6667, 0.2357], ["N", 0.8333, 1.0, 0.2357], ["N", 0.6667, 0.1667, 0.2357], ["N", 0.8333, 0.5, 0.2357], ["N", 0.0, 0.8333, 0.2357], ["N", 1.0, 0.3333, 0.2357], ["H", 0.3333, 1.0, 0.2575], ["H", 0.1667, 0.1667, 0.2575], ["H", 0.3333, 0.5, 0.2575], ["H", 0.5, 0.8333, 0.2575], ["H", 0.6667, 0.6667, 0.2575], ["H", 0.6667, 0.1667, 0.2575], ["H", 0.8333, 0.5, 0.2575], ["H", 0.0, 0.8333, 0.2575], ["H", 1.0, 0.3333, 0.2575], ["O", 0.5278, 0.536, 0.9609], ["B", 0.4863, 0.1198, 0.6603], ["O", 0.3211, 0.9521, 0.8955], ["O", 0.388, 0.1387, 0.675], ["O", 0.6047, 0.7035, 0.724], ["O", 0.8348, 0.6192, 0.9599], ["B", 0.3159, 0.8965, 0.7909], ["B", 0.0127, 0.0229, 0.922], ["B", 0.9875, 0.5154, 0.6651], ["O", 0.4687, 0.4836, 0.8248], ["B", 0.441, 0.2977, 0.74], ["B", 0.8602, 0.204, 0.7908], ["La", 0.2746, 0.2065, 0.8507], ["O", 0.7782, 0.6345, 0.6373], ["O", 0.2053, 0.507, 0.9033], ["B", 0.4398, 0.8031, 0.8237], ["B", 0.5515, 0.1535, 0.9476], ["B", 0.1933, 0.9936, 0.9508], ["O", 0.6779, 0.7034, 0.8237], ["B", 0.4847, 0.1491, 0.7727], ["B", 0.2098, 0.2219, 0.7129], ["B", 0.6548, 0.6642, 0.6474], ["B", 0.1085, 0.5871, 0.7125], ["O", 0.6238, 0.2392, 0.7771], ["O", 0.6845, 0.7952, 0.6367], ["La", 0.315, 0.4533, 0.6696], ["B", 0.023, 0.2167, 0.9521], ["O", 0.5228, 0.541, 0.6384], ["O", 0.1301, 0.3174, 0.8707], ["O", 0.453, 0.687, 0.8244], ["O", 0.1893, 0.8724, 0.9606], ["O", 0.5089, 0.1564, 0.9199], ["O", 0.0523, 0.4782, 0.8647], ["O", 0.7491, 0.106, 0.8043], ["La", 0.3424, 0.4297, 0.9308], ["O", 0.7697, 0.6416, 0.7453], ["O", 0.1865, 0.8504, 0.7822], ["B", 0.7551, 0.6357, 0.8169], ["O", 0.9879, 0.9505, 0.7804], ["B", 0.5249, 0.3066, 0.8882], ["O", 0.421, 0.7786, 0.8876], ["O", 0.1497, 0.7556, 0.8702], ["O", 0.6367, 0.8489, 0.8763], ["O", 0.7839, 0.4391, 0.7498], ["B", 0.5327, 0.6271, 0.8243], ["B", 0.3063, 0.1855, 0.6632], ["O", 0.8519, 0.2837, 0.7673], ["La", 0.7248, 0.7285, 0.9343], ["B", 0.545, 0.4173, 0.8172], ["O", 0.7003, 0.388, 0.6394], ["La", 0.9306, 0.0196, 0.6856], ["O", 0.8493, 0.8583, 0.7239], ["B", 0.0895, 0.0542, 0.7918], ["O", 0.8908, 0.2354, 0.8587], ["O", 0.894, 0.9386, 0.9079], ["La", 0.2303, 0.7217, 0.9238], ["O", 0.115, 0.0969, 0.7245], ["O", 0.5592, 0.4222, 0.746], ["O", 0.6687, 0.3933, 0.8873], ["O", 0.4799, 0.111, 0.6312], ["O", 0.7073, 0.9873, 0.6868], ["B", 0.2106, 0.8947, 0.8753], ["B", 0.5865, 0.7033, 0.6955], ["O", 0.0427, 0.8858, 0.6815], ["O", 0.1515, 0.5248, 0.7321], ["O", 0.4319, 0.0308, 0.7894], ["O", 0.1412, 0.3316, 0.9631], ["O", 0.0163, 0.9747, 0.6386], ["B", 0.1339, 0.4394, 0.8805], ["O", 0.8274, 0.8688, 0.9735], ["O", 0.2744, 0.1239, 0.9615], ["O", 0.0556, 0.1613, 0.9283], ["B", 0.7833, 0.5182, 0.6486], ["La", 0.6374, 0.1756, 0.8345], ["O", 0.407, 0.1715, 0.753], ["La", 0.8836, 0.8581, 0.8609], ["O", 0.199, 0.15, 0.8034], ["B", 0.5226, 0.741, 0.8908], ["O", 0.4675, 0.7032, 0.6842], ["B", 0.61, 0.001, 0.6736], ["O", 0.9967, 0.5333, 0.9594], ["B", 0.098, 0.3788, 0.787], ["B", 0.9978, 0.3247, 0.6387], ["O", 0.0822, 0.5228, 0.6842], ["B", 0.9298, 0.3737, 0.8524], ["B", 0.1556, 0.4045, 0.7357], ["O", 0.1305, 0.3464, 0.6366], ["O", 0.6628, 0.6675, 0.6783], ["B", 0.7728, 0.5186, 0.8986], ["O", 0.1577, 0.3587, 0.7623], ["O", 0.5122, 0.898, 0.654], ["O", 0.9957, 0.252, 0.7991], ["O", 0.3213, 0.24, 0.6366], ["O", 0.79, 0.6447, 0.8913], ["O", 0.1308, 0.8329, 0.6388], ["O", 0.1592, 0.9722, 0.8629], ["B", 0.4658, 0.0722, 0.8946], ["O", 0.6804, 0.5004, 0.8072], ["O", 0.5836, 0.1096, 0.6766], ["B", 0.0005, 0.2087, 0.86], ["O", 0.8559, 0.4067, 0.8352], ["O", 0.8635, 0.5104, 0.9184], ["O", 0.9993, 0.0938, 0.8521], ["O", 0.8947, 0.1597, 0.9634], ["O", 0.8908, 0.703, 0.8229], ["O", 0.1618, 0.3325, 0.7118], ["B", 0.7405, 0.7359, 0.7313], ["B", 0.0641, 0.8918, 0.6532], ["O", 0.3473, 0.6635, 0.6408], ["O", 0.3413, 0.7994, 0.8054], ["La", 0.0674, 0.8701, 0.7374], ["O", 0.9886, 0.4508, 0.6383], ["O", 0.5168, 0.6383, 0.9062], ["O", 0.503, 0.9114, 0.8422], ["O", 0.8827, 0.1988, 0.6378], ["O", 0.8893, 0.5516, 0.6683], ["O", 0.3278, 0.6563, 0.9575], ["O", 0.1302, 0.4997, 0.7992], ["O", 0.3557, 0.3057, 0.7206], ["O", 0.4884, 0.2815, 0.8216], ["O", 0.2141, 0.2053, 0.6799], ["La", 0.0765, 0.6465, 0.8225], ["B", 0.7002, 0.4976, 0.7473], ["O", 0.6263, 0.2811, 0.9608], ["B", 0.4487, 0.7596, 0.6585], ["O", 0.5697, 0.0348, 0.8847], ["B", 0.5345, 0.9053, 0.8727], ["B", 0.8947, 0.5501, 0.9466], ["O", 0.471, 0.1766, 0.8727], ["O", 0.0984, 0.6973, 0.7177], ["B", 0.7522, 0.3185, 0.764], ["O", 0.5121, 0.0257, 0.9598], ["O", 0.4271, 0.3437, 0.8935], ["O", 0.0953, 0.9665, 0.9295]]}, "definitions": "The barrier for holes is the channel's valence edge less the insulator's, and that for electrons is the insulator's conduction edge less the channel's. By our own rule, the glass's valence edge passes over one filled level for every 20 anions, which in oxides usually puts it 0.2 to 0.7 eV under the highest, and with nitrogen can put it further. Its conduction edge passes over up to as many empty levels that are spread over fewer than ten atoms.", "run_times": ["r²SCAN and HSE06 on the channel's crystal (4 atoms): 11 s on 16 vCPUs (Intel Xeon).", "melt, quench and vibrations of the glass with PET-MAD, 6 runs (125 atoms): 1,100 to 3,054 s each on 4 vCPUs (AMD EPYC, Intel Xeon).", "r²SCAN relaxation of the glass in the DFT code, 6 runs (125 atoms): 341 to 1,145 s each on 16 vCPUs (AMD EPYC, Intel Xeon).", "levels of the glass in the DFT code, once with HSE06 and twice with dielectric-dependent PBE0, 6 runs (125 atoms): 296 to 749 s each on 16 vCPUs (AMD EPYC, Intel Xeon).", "melt and quench of the insulator on the channel with PET-MAD, 10 runs (302 atoms): 849 to 2,115 s each on 16 vCPUs (AMD EPYC, Intel Xeon).", "r²SCAN relaxation of the stack in the DFT code, 10 runs (392 atoms): 367 to 1,324 s each on 16 vCPUs (AMD EPYC, Intel Xeon)."]}